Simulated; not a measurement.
{"formula": "La2GaN3", "space_group": "C2/c", "property": "point defect", "of": {"defect": "N on Ga's site"}, "method": {"name": "r²SCAN supercell at one k-point, searched from several starting structures in PBEsol, relaxed in VASP, given its energies by single points in our DFT code, corrected for its size, and set against HSE06's band edges", "program": "VASP 6.6.1 for the supercells' structures, with our DFT code for their energies, our DFT code for the band edges and the permittivity, and pydefect 0.10.1 for the correction", "known_error": "This sort of defect wasn't checked systematically, but donors' levels deeper than 0.1 eV were 0.4 eV from measured ones on average, and anion vacancies' 0.6 eV; formation energies were 0.5 eV off for Schottky and Frenkel pairs, nearly all in halides, and a like calculation of neutral oxygen vacancies was 0.8 eV off. All those tests but the oxygen vacancies' had VASP's energies for the supercells, and not our DFT code's. The cells weren't relaxed again in our DFT code, which would usually change the energies only slightly. A capture's relaxation and emission peak are more sensitive to that."}, "notes": ["The remaining notes are on the crystal's structure and ground state.", "The gap in r²SCAN is typically 20 to 30% too narrow, by our tests."], "caution": "Some of these results are doubtful; see the notes after them.", "structure": {"cell": {"a": 5.714, "b": 10.932, "c": 11.993, "beta": 93.48}, "sites": [["La", "8f", 0.2391, 0.1053, 0.4252], ["La", "8f", 0.2395, 0.2068, 0.8491], ["Ga", "8f", 0.2308, 0.4985, 0.3372], ["N", "4e", 0, 0.5982, 0.25], ["N", "4e", 0, 0.9926, 0.25], ["N", "8f", 0.1741, 0.3229, 0.3703], ["N", "8f", 0.2176, 0.1005, 0.0286]], "relaxed_in": "r²SCAN", "starting_structure": "a calculated one from the Materials Project"}, "values": {"host_band_gap_eV": 2.63, "stable_charges": [3, 2, 0, -2, -3], "further_charges_may_be_stable": true, "transition_levels": [{"charges": "+3/+2", "above_valence_band_eV": 0.34, "below_conduction_band_eV": 2.28}, {"charges": "+2/0", "above_valence_band_eV": 1.28, "below_conduction_band_eV": 1.35}, {"charges": "0/-2", "above_valence_band_eV": 1.29, "below_conduction_band_eV": 1.33}, {"charges": "-2/-3", "above_valence_band_eV": 1.58, "below_conduction_band_eV": 1.05}], "formation_energy_with_fermi_level_at_valence_band_top_eV": {"+3": 1.94, "+2": 2.29, "+1": 4.12, "0": 4.84, "-1": 6.17, "-2": 7.42, "-3": 9.0}, "formation_energy_with_fermi_level_in_mid_gap_eV": 4.79, "growth_for_these_energies": {"chemical_potentials_from_elements_at_0_K_eV": {"N": -0.98, "Ga": -0.48}, "in_equilibrium_with": ["solid LaN from our own calculations", "solid LaGaN (structure by analogy)"]}, "unpaired_electrons": {"+3": 1, "+2": 0, "0": 0, "-2": 0, "-3": 1}, "capture_of_a_carrier": {"charge_before": -1, "captures": "hole", "zero_phonon_line_eV": 1.34, "relaxation_energy_eV": null, "mean_phonon_energy_meV": null, "huang_rhys_factor": null, "classical_barrier_to_nonradiative_capture_eV": null, "emission_peak_if_radiative_eV": null, "emission_width_at_300_K_eV": null}}, "ground_state": {"method": "r²SCAN", "program": "our DFT code", "energy_above_hull_meV_per_atom": 0, "magnetic_order": "none"}, "notes_on_the_results": {"notes": ["Charges from +3 to −3 were calculated, in a supercell of 72 atoms whose images lie 10.2 Å apart. There, at one mean-value k-point, away from Γ, VASP relaxed a range of defect structures with PBEsol, and then, with r²SCAN, the best at each charge that the defect held. A relaxation stops, often at its first step in the second functional, once it is predicted to gain under 4 meV more in the first or 8 meV in the second, and that gain is counted. One that runs out of steps may have up to 50 meV left. The size correction (after Kumagai and Oba) uses a static permittivity of 35 to 42 by axis.", "Aligned by the mean electrostatic potential, HSE06's valence-band top lies 0.45 eV below r²SCAN's, and its conduction-band bottom 0.09 eV above r²SCAN's, whose gap is 2.08 eV with the supercell's settings. Unless it is said below, a deep level stays put while those edges move, so its depth changes by that edge's shift.", "The formation energies and levels are from single points in our DFT code with r²SCAN, at the same k-point, on the structures that VASP relaxed: the perfect cell's and the defect's at charges of +3, +2, +1, 0, −1, −2 and −3, and also as the trapped hole distorts it. The elements' energies are our DFT code's too, as the chemical potentials are. The structures, the spins, the orbitals that decide which states count and the relaxation that follows a capture are VASP's. So are r²SCAN's own gap and band edges above. The further structures were compared by VASP's energies too.", "The level (+2/0) takes more than one electron at once (negative U), and there the charge +1 lies 0.56 eV higher. The level (0/−2) takes more than one electron at once, but there the charge −1 lies 0.05 eV higher, so near that a negative U isn't shown.", "At a charge of +2, it has 3 N at 1.33 to 1.38 Å, where Ga had 4 N at 1.91 to 1.99 Å (of which 1 N is now 2.97 Å away), and lies 0.7 Å off the site. At a charge of +3, with one unpaired electron and 62% of the atoms' spin on one N, it has 3 N at 1.33 to 1.38 Å, where Ga had 4 N at 1.91 to 1.99 Å (of which 1 N is now 2.95 Å away), and lies 0.7 Å off the site. At a charge of 0, it has 2 N at 1.33 Å, where Ga had 4 N at 1.91 to 1.99 Å (of which 2 N are now 2.83 to 3.12 Å away), and lies 1.2 Å off the site, and one N atom has moved 0.7 Å off its site. At a charge of −2, it has 1 N at 1.24 Å, where Ga had 4 N at 1.91 to 1.99 Å (of which 3 N are now 3.15 to 3.77 Å away), and lies 2.1 Å off the site, and one N atom has moved 0.8 Å off its site. At a charge of −3, with one unpaired electron and 66% of the atoms' spin on two N, it has 1 N at 1.31 Å, where Ga had 4 N at 1.91 to 1.99 Å (of which 3 N are now 3.23 to 3.84 Å away), and lies 2.2 Å off the site, and one N atom has moved 0.8 Å off its site.", "By these energies the crystal can't form from N₂ at 1000 K and 1 bar (−1.03 eV for N), so the growth that needs the least of that gas is taken, whether or not it is the best.", "At a charge of −1 the defect can capture a hole from the valence-band top, which frees 1.34 eV. The energy that the atoms then give to phonons is uncertain, since before they move the captured carrier may lie partly in a band, so it isn't given, and nor is what follows from it. Any error in HSE06's gap passes into these energies. This capture is at the level (0/−1), 1.34 eV above the valence-band top and 1.29 eV below the conduction-band bottom. That isn't among the levels above, since the state at a charge of −1 misses being stable by 0.05 eV where it comes nearest. In that state, with one unpaired electron and 63% of the atoms' spin on two N, it has 1 N at 1.20 Å, where Ga had 4 N at 1.91 to 1.99 Å (of which 3 N are now 3.10 to 3.73 Å away), and lies 2.1 Å off the site, and one N atom has moved 0.8 Å off its site.", "Much of the conduction-band bottom lies on La, whose 4f levels r²SCAN misplaces, so the defect's levels are less sure than usual. Its structures include those of a second search, for the crystal's doping limits, which chooses its own starting structures and charges. That search found the best at charges of +3, −1, −2 and −3. Each of those new best structures, as PBEsol had it, was also relaxed at the charges beside its own, which gave no clearly lower state in which the defect holds its charge. Such a structure was kept in place of the first search's only if r²SCAN put it over 0.05 eV lower, both with and without the size correction and the band edges' moves. As a check, the structure that traps the hole was relaxed in r²SCAN without it, at a charge of −2. It ended level with the state that is counted. As a check on the capture, its final charge was relaxed in r²SCAN from the initial charge's structure. It ended in another structure, 0.47 eV above the state that is counted.", "The level (+3/+2) lies inside r²SCAN's own valence band, and would leave the gap if it moved with that edge to HSE06's. At a charge of −2 and −3 it has moved so far that it is really an interstitial beside a vacancy. Only the nearest neighbours are listed, so longer bonds may be left out. HSE06 often makes so wide a gap too narrow, by a few tenths of an eV or, in the widest, by over 2 eV, so levels may lie further from one edge or both than is given, and one just inside the true gap may be missed. The edges' error also passes into the formation energies of charged states, and of those with a shallow or localised carrier."]}, "run_times": {"this_property": ["Our DFT code, r²SCAN single point (24 atoms, 30 k-points): 16 s on 4 vCPUs (AMD EPYC).", "Our DFT code, HSE06 single point with band energies (24 atoms, 30 k-points, bands at 3 k-points): 4.5 min on 16 vCPUs (AMD EPYC).", "Our DFT code, r²SCAN single point with band energies (24 atoms, 75 k-points, bands at 4 k-points): 12 s on 16 vCPUs (AMD EPYC).", "Our DFT code, r²SCAN DFPT Γ-point phonons, permittivity and Born charges with their ground state (24 atoms, 48 k-points, further k-points of its own for the field's response): 1.7 min on 16 vCPUs (AMD EPYC).", "pydefect, finite-size charge corrections, 55 runs: 2 to 6 s each on 4 vCPUs, summing to 2.5 min.", "Our DFT code, r²SCAN single point, 9 runs (72 atoms, 1 k-point): from 36 s to 2.2 min (spin-polarised, charged cell) on 4 vCPUs (Intel Xeon), summing to 11 min.", "Our DFT code, r²SCAN single point with band energies (24 atoms, 75 k-points, bands at 13 k-points): 76 s on 4 vCPUs (Intel Xeon).", "A calculation may also rest on runs that weren't added for it.", "Its runs, timed or not, include those on the perfect crystal, and any on an element, but not those behind its hull of competing phases."]}}